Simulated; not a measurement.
{"formula": "Zr2O(PO4)2", "space_group": "Cmce", "property": "Seebeck coefficient against doping and temperature", "of": {"carriers": "holes"}, "method": {"name": "Boltzmann equation at a constant relaxation time, on HSE06's bands with spin–orbit coupling, as our own script fitted them to its levels and r²SCAN's", "program": "The DFT code and BoltzTraP2 26.3.1", "known_error": "In our only tests with gaps over 1 eV in r²SCAN, on three oxides and TiCoSb, whose gaps reach 2.2 eV, it fell short of all 14 measured coefficients, typically by a third. Our checks add no k-points between the lines that a note describes, so a value can occasionally be off by several times what they show, above all where many bands cross near an edge, as in a supercell."}, "notes": ["Each mass is that of one parabolic band with as many holes and the same conductivity or Seebeck coefficient.", "The values without an axis are for grains of all orientations side by side.", "While one sign of carrier conducts, the coefficient depends on how the relaxation time changes with energy, and not on its length. The second set of values has scattering in proportion to the density of states, which in doped crystals missed measurements by more, nearly always falling short, and sometimes had the wrong sign.", "Doping only moves the Fermi level in the static crystal's bands, which is crude at 10²¹ per cm³. Phonon drag and polarons are left out, and whether the crystal can be so doped or so heated isn't calculated.", "The remaining notes are on the crystal's structure and ground state.", "The gap in r²SCAN is typically 20 to 30% too narrow, by our tests."], "caution": "Some of these results are doubtful; see the notes after them.", "structure": {"cell": {"a": 6.666, "b": 8.704, "c": 11.925}, "sites": [["Zr", "8f", 0, 0.2057, 0.0627], ["P", "8f", 0, 0.1068, 0.3533], ["O", "4a", 0, 0, 0], ["O", "8f", 0, 0.0632, 0.6228], ["O", "8f", 0, 0.1383, 0.229], ["O", "16g", 0.1754, 0.1904, 0.415]], "relaxed_in": "r²SCAN", "starting_structure": "a measured one from the Crystallography Open Database"}, "values": {"net_doping_per_cm3": [1e+18, 1e+19, 1e+20, 1e+21], "seebeck_coefficient_microvolt_per_K": {"300 K": [685, 487, 290, 116], "600 K": [771, 573, 375, 186], "900 K": [817, 619, 421, 226]}, "seebeck_coefficient_with_scattering_by_density_of_states_microvolt_per_K": {"300 K": [646, 448, 251, 65], "600 K": [722, 523, 326, 136], "900 K": [772, 574, 376, 183]}, "seebeck_coefficient_by_axis_microvolt_per_K": {"a": {"300 K": [667, 469, 271, 86], "600 K": [742, 543, 346, 155], "900 K": [797, 599, 401, 210]}, "b": {"300 K": [688, 490, 293, 110], "600 K": [756, 557, 359, 164], "900 K": [793, 594, 396, 199]}, "c": {"300 K": [830, 632, 442, null], "600 K": [883, 685, 485, 276], "900 K": [884, 685, 486, 282]}}, "conductivity_over_relaxation_time_1e18_per_ohm_m_s": {"300 K": [0.008, 0.08, 0.79, 6.7], "600 K": [0.0059, 0.059, 0.59, 5.3], "900 K": [0.0046, 0.046, 0.46, 4.3]}, "conductivity_over_relaxation_time_by_axis_1e18_per_ohm_m_s": {"a": {"300 K": [0.012, 0.12, 1.2, 8.7], "600 K": [0.0073, 0.073, 0.72, 5.9], "900 K": [0.0051, 0.051, 0.5, 4.4]}, "b": {"300 K": [0.011, 0.11, 1.1, 9.2], "600 K": [0.0075, 0.075, 0.74, 6.5], "900 K": [0.0054, 0.053, 0.53, 4.8]}, "c": {"300 K": [0.0013, 0.013, 0.13, null], "600 K": [0.003, 0.03, 0.3, 3.5], "900 K": [0.0035, 0.035, 0.35, 3.7]}}, "fermi_level_below_the_valence_band_top_eV": {"300 K": [-0.15, -0.09, -0.03, 0.06], "600 K": [-0.35, -0.24, -0.12, 0.02], "900 K": [-0.58, -0.41, -0.23, -0.03]}, "conductivity_mass_in_electron_masses": {"300 K": [3.5, 3.5, 3.6, 4.2], "600 K": [4.7, 4.7, 4.8, 5.3], "900 K": [6.1, 6.1, 6.1, 6.6]}, "seebeck_mass_in_electron_masses": {"300 K": [4.4, 4.4, 4.4, 4.3], "600 K": [4.3, 4.3, 4.3, 4.2], "900 K": [4.1, 4.1, 4.1, 4.0]}, "highest_power_factor_over_relaxation_time_1e10_W_per_m_K2_s": {"300 K": 9.5, "600 K": 18, "900 K": 22}, "doping_at_that_power_factor_per_cm3": {"300 K": 5e+20, "600 K": 1e+21, "900 K": 1e+21}, "seebeck_coefficient_at_that_power_factor_microvolt_per_K": {"300 K": 162, "600 K": 186, "900 K": 226}, "gap_of_these_bands_eV": 6.02}, "ground_state": {"method": "r²SCAN", "program": "dft", "energy_above_hull_meV_per_atom": 0, "magnetic_order": "none"}, "notes_on_the_results": {"notes": ["The bands are r²SCAN's, corrected by a fit to HSE06's own levels at 37 k-points. Near the edges the fit misses a point that is left out of it by about 4 meV, on average.", "The bands have a gap of 6.02 eV, against a gap of 4.87 eV in r²SCAN with spin–orbit coupling.", "Within 0.3 eV of their top, the valence bands have maxima at the zone-boundary point k = (0, 0, 0.5) (one valley, shared by 2 bands) and at the zone-boundary point k = (0, 0, 0.5) (one valley, shared by 2 bands, 0.25 eV lower). Here k is in the reciprocal axes of the conventional cell. Valleys with a barrier of under 15 meV between them count as one. Where two bands cross, the interpolation can make the crossing look like a valley.", "The sums count the calculated bands' states within 1.2 eV of the band edges, with BoltzTraP2's limit on the Fermi function's argument (fd._FD_XMAX) set to 60. For the second set, our script finds the mean squared velocity at each energy in bins of 0.005 meV, on up to eight randomly shifted k-meshes.", "BoltzTraP2 interpolated the bands from 301 k-points that symmetry leaves distinct, and misses further points near the edges by about 1 meV. The crystal's lattice planes lie up to 11.9 Å apart, so each k-point near a band edge was put on a line of 12 across the zone, at right angles to those planes. As a check, the sums were repeated with lines of half as many, and with a Fourier series that is smoother from one line to the next, each time with other random shifts. That changes the given tables of Seebeck coefficients and conductivities by 4% or less, with a coefficient's size taken as at least 86 μV/K and at most 500. Any that it changes by over 5%, or doesn't give, is null, as is an axis's coefficient wherever its conductivity is. So is any mass or power factor that rests on one, or itself changes by over 10%, or whose best doping isn't settled.", "The highest power factor is sought among the dopings of 10¹⁷ to 10²¹ per cm³ that give the coefficient the carriers' own sign, and leave the Fermi level within 0.5 eV of the gap. At 600 and 900 K it is still rising at one of those limits."]}, "run_times": {"this_property": ["r²SCAN+SOC single point with band energies, 8 runs (26 atoms, 30 k-points): from 15 s (bands at 7 k-points) to 2.6 min (bands at 63 k-points) on 16 vCPUs, summing to 8.8 min.", "Gaussian-process model of a hybrid's correction to the bands, 3 runs: 1 to 2 s each on 4 vCPUs (AMD EPYC), summing to 5 s.", "HSE06+SOC single point with band energies, 4 runs (26 atoms, 16 k-points, light settings): from 97 s to 2.3 min (both of those: bands at 6 k-points) on 32 vCPUs (AMD EPYC), summing to 8.1 min.", "BoltzTraP2, band interpolation and Boltzmann transport, 3 runs (26 atoms, 19 bands): from 30 s (301 irreducible k-points) to 33 s (157 irreducible k-points) on 4 vCPUs (AMD EPYC), summing to 96 s.", "BoltzTraP2, band interpolation and search for valleys (26 atoms, 19 bands, 118 irreducible k-points): 3 s on 4 vCPUs (AMD EPYC).", "Together these used 6.8 vCPU-hours."]}}